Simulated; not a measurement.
{"series": "Responses to fields and strains: GaN with 20 Sc on cation sites, in a cell of 48 formula units, as a film", "what_changes": "the strain", "about": "These values are gathered from the members' own records, and the series may have further members that aren't given here. A pair of members is compared in the methods that have both. The methods disagree on it if two put it in opposite orders, each by more than any stated margin, and it's otherwise too close to tell if one is within that margin. Signs are counted likewise. A percentage is null where the mean size is within the margin. Agreement between methods doesn't show that they're right.", "quantities": [{"quantity": "the wurtzite phase's static permittivity along c", "methods_and_checks": ["DFT, for one domain at 0 K, from structures that the learned potential PET-MAD proposed. Each functional has its own relaxations. Against measurements, the static permittivity of stress-free cells in r²SCAN+rVV10 had errors of +0 to +1% (2 values) in GaN."], "members": [{"member": "-3%", "r²SCAN+rVV10": 12.04, "r²SCAN": 12.12, "PBEsol": 12.73, "LDA": 12.4}, {"member": "-2%", "r²SCAN+rVV10": 12.48, "r²SCAN": 12.54, "PBEsol": 13.19, "LDA": 12.86}, {"member": "-1%", "r²SCAN+rVV10": 13.05, "r²SCAN": 13.08, "PBEsol": 13.78, "LDA": 13.46}, {"member": "0%", "r²SCAN+rVV10": 13.78, "r²SCAN": 13.78, "PBEsol": 14.56, "LDA": 14.26}, {"member": "1%", "r²SCAN+rVV10": 14.74, "r²SCAN": 14.67, "PBEsol": 15.59, "LDA": 15.33}, {"member": "2%", "r²SCAN+rVV10": 15.99, "r²SCAN": 15.81, "PBEsol": 16.95, "LDA": 16.78}, {"member": "3%", "r²SCAN+rVV10": 17.65, "r²SCAN": 17.33, "PBEsol": 18.8, "LDA": 18.75}], "agreement": {"margin": 0.05, "all methods": {"on_each_member's_sign": {"agree": 7, "disagree": 0}, "on_each_pair's_order": {"agree": 21, "disagree": 0}}, "r²SCAN against r²SCAN+rVV10": {"on_each_member's_sign": {"agree": 7, "disagree": 0}, "on_each_pair's_order": {"agree": 21, "disagree": 0}, "mean_difference": -0.0571, "mean_absolute_difference_as_percent_of_the_mean_size": 0.7, "mean_absolute_difference_in_changes_between_members_as_percent_of_their_mean_size": 7.0}, "PBEsol against r²SCAN+rVV10": {"on_each_member's_sign": {"agree": 7, "disagree": 0}, "on_each_pair's_order": {"agree": 21, "disagree": 0}, "mean_difference": 0.839, "mean_absolute_difference_as_percent_of_the_mean_size": 5.9, "mean_absolute_difference_in_changes_between_members_as_percent_of_their_mean_size": 7.8}, "LDA against r²SCAN+rVV10": {"on_each_member's_sign": {"agree": 7, "disagree": 0}, "on_each_pair's_order": {"agree": 21, "disagree": 0}, "mean_difference": 0.587, "mean_absolute_difference_as_percent_of_the_mean_size": 4.1, "mean_absolute_difference_in_changes_between_members_as_percent_of_their_mean_size": 12.6}}}, {"quantity": "the wurtzite phase's e33, in C/m²", "methods_and_checks": ["DFT, for one domain at 0 K, from structures that the learned potential PET-MAD proposed. Each functional has its own relaxations. This quantity wasn't checked against measurements in GaN."], "members": [{"member": "-3%", "r²SCAN+rVV10": 0.92, "r²SCAN": 0.83, "PBEsol": 0.87, "LDA": 0.96}, {"member": "-2%", "r²SCAN+rVV10": 1.23, "r²SCAN": 1.14, "PBEsol": 1.19, "LDA": 1.3}, {"member": "-1%", "r²SCAN+rVV10": 1.59, "r²SCAN": 1.48, "PBEsol": 1.55, "LDA": 1.68}, {"member": "0%", "r²SCAN+rVV10": 1.99, "r²SCAN": 1.86, "PBEsol": 1.96, "LDA": 2.11}, {"member": "1%", "r²SCAN+rVV10": 2.43, "r²SCAN": 2.28, "PBEsol": 2.41, "LDA": 2.6}, {"member": "2%", "r²SCAN+rVV10": 2.9, "r²SCAN": 2.72, "PBEsol": 2.91, "LDA": 3.12}, {"member": "3%", "r²SCAN+rVV10": 3.36, "r²SCAN": 3.19, "PBEsol": 3.42, "LDA": 3.63}], "agreement": {"margin": 0.015, "all methods": {"on_each_member's_sign": {"agree": 7, "disagree": 0}, "on_each_pair's_order": {"agree": 21, "disagree": 0}}, "r²SCAN against r²SCAN+rVV10": {"on_each_member's_sign": {"agree": 7, "disagree": 0}, "on_each_pair's_order": {"agree": 21, "disagree": 0}, "mean_difference": -0.131, "mean_absolute_difference_as_percent_of_the_mean_size": 6.4, "mean_absolute_difference_in_changes_between_members_as_percent_of_their_mean_size": 4.1}, "PBEsol against r²SCAN+rVV10": {"on_each_member's_sign": {"agree": 7, "disagree": 0}, "on_each_pair's_order": {"agree": 21, "disagree": 0}, "mean_difference": -0.0157, "mean_absolute_difference_as_percent_of_the_mean_size": 1.7, "mean_absolute_difference_in_changes_between_members_as_percent_of_their_mean_size": 3.9}, "LDA against r²SCAN+rVV10": {"on_each_member's_sign": {"agree": 7, "disagree": 0}, "on_each_pair's_order": {"agree": 21, "disagree": 0}, "mean_difference": 0.14, "mean_absolute_difference_as_percent_of_the_mean_size": 6.8, "mean_absolute_difference_in_changes_between_members_as_percent_of_their_mean_size": 9.3}}}, {"quantity": "the wurtzite phase's d33 with its plane clamped, in pm/V", "methods_and_checks": ["DFT, for one domain at 0 K, from structures that the learned potential PET-MAD proposed. Each functional has its own relaxations. This quantity wasn't checked against measurements in GaN."], "members": [{"member": "-3%", "r²SCAN+rVV10": 3.23, "r²SCAN": 2.91, "PBEsol": 3.22, "LDA": 3.4}, {"member": "-2%", "r²SCAN+rVV10": 4.82, "r²SCAN": 4.41, "PBEsol": 4.88, "LDA": 5.11}, {"member": "-1%", "r²SCAN+rVV10": 6.98, "r²SCAN": 6.4, "PBEsol": 7.14, "LDA": 7.47}, {"member": "0%", "r²SCAN+rVV10": 9.93, "r²SCAN": 9.08, "PBEsol": 10.27, "LDA": 10.81}, {"member": "1%", "r²SCAN+rVV10": 13.92, "r²SCAN": 12.7, "PBEsol": 14.63, "LDA": 15.45}, {"member": "2%", "r²SCAN+rVV10": 18.94, "r²SCAN": 17.35, "PBEsol": 20.38, "LDA": 21.36}, {"member": "3%", "r²SCAN+rVV10": 24.22, "r²SCAN": 22.75, "PBEsol": 26.9, "LDA": 27.19}], "agreement": {"margin": 0.05, "all methods": {"on_each_member's_sign": {"agree": 7, "disagree": 0}, "on_each_pair's_order": {"agree": 21, "disagree": 0}}, "r²SCAN against r²SCAN+rVV10": {"on_each_member's_sign": {"agree": 7, "disagree": 0}, "on_each_pair's_order": {"agree": 21, "disagree": 0}, "mean_difference": -0.92, "mean_absolute_difference_as_percent_of_the_mean_size": 7.8, "mean_absolute_difference_in_changes_between_members_as_percent_of_their_mean_size": 6.7}, "PBEsol against r²SCAN+rVV10": {"on_each_member's_sign": {"agree": 7, "disagree": 0}, "on_each_pair's_order": {"agree": 21, "disagree": 0}, "mean_difference": 0.769, "mean_absolute_difference_as_percent_of_the_mean_size": 6.6, "mean_absolute_difference_in_changes_between_members_as_percent_of_their_mean_size": 11.6}, "LDA against r²SCAN+rVV10": {"on_each_member's_sign": {"agree": 7, "disagree": 0}, "on_each_pair's_order": {"agree": 21, "disagree": 0}, "mean_difference": 1.25, "mean_absolute_difference_as_percent_of_the_mean_size": 10.7, "mean_absolute_difference_in_changes_between_members_as_percent_of_their_mean_size": 14.0}}}, {"quantity": "the wurtzite phase's thickness coupling kt², in %", "methods_and_checks": ["DFT, for one domain at 0 K, from structures that the learned potential PET-MAD proposed. Each functional has its own relaxations. This quantity wasn't checked against measurements in GaN."], "members": [{"member": "-3%", "r²SCAN+rVV10": 2.7, "r²SCAN": 2.2, "PBEsol": 2.4, "LDA": 2.9}, {"member": "-2%", "r²SCAN+rVV10": 5.1, "r²SCAN": 4.3, "PBEsol": 4.8, "LDA": 5.5}, {"member": "-1%", "r²SCAN+rVV10": 8.8, "r²SCAN": 7.5, "PBEsol": 8.3, "LDA": 9.5}, {"member": "0%", "r²SCAN+rVV10": 13.9, "r²SCAN": 12.1, "PBEsol": 13.5, "LDA": 15.3}, {"member": "1%", "r²SCAN+rVV10": 20.6, "r²SCAN": 18.2, "PBEsol": 20.4, "LDA": 22.8}, {"member": "2%", "r²SCAN+rVV10": 27.9, "r²SCAN": 25.2, "PBEsol": 28.3, "LDA": 31.0}, {"member": "3%", "r²SCAN+rVV10": 34.2, "r²SCAN": 32.1, "PBEsol": 35.6, "LDA": 37.3}], "agreement": {"margin": 0.15, "all methods": {"on_each_member's_sign": {"agree": 7, "disagree": 0}, "on_each_pair's_order": {"agree": 21, "disagree": 0}}, "r²SCAN against r²SCAN+rVV10": {"on_each_member's_sign": {"agree": 7, "disagree": 0}, "on_each_pair's_order": {"agree": 21, "disagree": 0}, "mean_difference": -1.66, "mean_absolute_difference_as_percent_of_the_mean_size": 10.2, "mean_absolute_difference_in_changes_between_members_as_percent_of_their_mean_size": 7.0}, "PBEsol against r²SCAN+rVV10": {"on_each_member's_sign": {"agree": 7, "disagree": 0}, "on_each_pair's_order": {"agree": 21, "disagree": 0}, "mean_difference": 0.0143, "mean_absolute_difference_as_percent_of_the_mean_size": 3.1, "mean_absolute_difference_in_changes_between_members_as_percent_of_their_mean_size": 4.9}, "LDA against r²SCAN+rVV10": {"on_each_member's_sign": {"agree": 7, "disagree": 0}, "on_each_pair's_order": {"agree": 21, "disagree": 0}, "mean_difference": 1.59, "mean_absolute_difference_as_percent_of_the_mean_size": 9.8, "mean_absolute_difference_in_changes_between_members_as_percent_of_their_mean_size": 10.3}}}, {"quantity": "the wurtzite phase's C33, in GPa", "methods_and_checks": ["DFT, for one domain at 0 K, from structures that the learned potential PET-MAD proposed. Each functional has its own relaxations. Against measurements, the stiffness of stress-free cells in r²SCAN+rVV10 had errors of −2 to +5% (5 values) in GaN."], "members": [{"member": "-3%", "r²SCAN+rVV10": 284.0, "r²SCAN": 284.0, "PBEsol": 271.0, "LDA": 284.0}, {"member": "-2%", "r²SCAN+rVV10": 256.0, "r²SCAN": 258.0, "PBEsol": 244.0, "LDA": 255.0}, {"member": "-1%", "r²SCAN+rVV10": 228.0, "r²SCAN": 231.0, "PBEsol": 218.0, "LDA": 225.0}, {"member": "0%", "r²SCAN+rVV10": 201.0, "r²SCAN": 205.0, "PBEsol": 191.0, "LDA": 196.0}, {"member": "1%", "r²SCAN+rVV10": 175.0, "r²SCAN": 179.0, "PBEsol": 165.0, "LDA": 168.0}, {"member": "2%", "r²SCAN+rVV10": 153.0, "r²SCAN": 157.0, "PBEsol": 143.0, "LDA": 146.0}, {"member": "3%", "r²SCAN+rVV10": 139.0, "r²SCAN": 140.0, "PBEsol": 127.0, "LDA": 134.0}], "agreement": {"margin": 1.5, "all methods": {"on_each_member's_sign": {"agree": 7, "disagree": 0}, "on_each_pair's_order": {"agree": 21, "disagree": 0}}, "r²SCAN against r²SCAN+rVV10": {"on_each_member's_sign": {"agree": 7, "disagree": 0}, "on_each_pair's_order": {"agree": 21, "disagree": 0}, "mean_difference": 2.57, "mean_absolute_difference_as_percent_of_the_mean_size": 1.3, "mean_absolute_difference_in_changes_between_members_as_percent_of_their_mean_size": 2.9}, "PBEsol against r²SCAN+rVV10": {"on_each_member's_sign": {"agree": 7, "disagree": 0}, "on_each_pair's_order": {"agree": 21, "disagree": 0}, "mean_difference": -11.0, "mean_absolute_difference_as_percent_of_the_mean_size": 5.4, "mean_absolute_difference_in_changes_between_members_as_percent_of_their_mean_size": 2.2}, "LDA against r²SCAN+rVV10": {"on_each_member's_sign": {"agree": 7, "disagree": 0}, "on_each_pair's_order": {"agree": 21, "disagree": 0}, "mean_difference": -4.0, "mean_absolute_difference_as_percent_of_the_mean_size": 1.9, "mean_absolute_difference_in_changes_between_members_as_percent_of_their_mean_size": 5.0}}}]}